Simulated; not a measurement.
{"formula": "Hf8C2O", "space_group": "C2/m", "property": "orbital make-up of the electronic states", "method": {"name": "r²SCAN, with Löwdin's projections of the states", "program": "our DFT code", "known_error": "In our tests on 61 crystals, our DFT code and VASP agreed within 0.05 eV on a centre and 1 point on a share nine times in ten, but another choice of orbitals often changes a share by 10 to 60% of itself, and typically moves a centre by 0.1 eV, or by 0.3 for an early metal's d and 0.7 for a metal's p."}, "notes": ["Our DFT code projects the states on free atoms' orbitals, made orthogonal by Löwdin's method, and our own script averages over energy, so counts and shares are approximate.", "A shell's centre is the mean energy of the middle 80% of its filled states, over all its element's atoms, and its marks are the means around their 10% and 90% points. Its count includes its share of the bonds, so a formally empty shell has one too.", "What a shell has below the lowest energy that is counted, as in the 2s bands of N, O and F, is left out, so its count can be short.", "Energies are from the Fermi level, and states are counted down to −12 eV. A shell may have gaps between its marks, so its centre is a mean and needn't be a level. Weight in a distant band can pull a mark far out, and the centre too.", "Densities of states are of both spins, and are converged to about 5%, except beside narrow peaks and in dips. Those at the Fermi level are averaged over about 0.1 eV, so beside a steep edge they take in its tail.", "The rest of the states lies in shells that aren't named, such as most elements' outer s, or in no orbital, as between the atoms. Most metals' empty p shells aren't projected on, so their neighbours' counts and shares take in part of that weight.", "These states are calculated without spin–orbit coupling, which would split Hf 5d."], "values": {"filled_shells": {"Hf 5d": {"electrons_per_atom": 2.9, "centre_eV": -1.84, "lower_mark_eV": -6.0, "upper_mark_eV": -0.4}, "C 2p": {"electrons_per_atom": 3.4, "centre_eV": -3.24, "lower_mark_eV": -4.8, "upper_mark_eV": -1.3}, "O 2p": {"electrons_per_atom": 4.8, "centre_eV": -7.36, "lower_mark_eV": -7.6, "upper_mark_eV": -5.2}}, "states_at_the_fermi_level_per_eV_per_atom": 0.37, "mean_states_per_eV_per_atom_in_ranges_from_the_fermi_level": {"−1.5 to 0 eV": 0.87, "−0.3 to 0 eV": 0.54, "0 to 0.3 eV": 0.38, "0 to 1.5 eV": 0.43}, "shares_at_the_fermi_level_percent": {"Hf 5d": 84, "C 2p": 4, "O 2p": 1, "the rest": 12}, "states_at_the_fermi_level_per_eV_per_atom_of_its_element": {"Hf 5d": 0.43, "C 2p": 0.079, "O 2p": 0.029}}, "structure": {"cell": {"a": 10.23, "b": 7.636, "c": 4.873, "beta": 90.62}, "sites": [["Hf", "4i", 0.1752, 0, 0.7378], ["Hf", "4i", 0.3899, 0, 0.2471], ["Hf", "8j", 0.105, 0.2114, 0.2421], ["C", "4i", 0.3871, 0, 0.7451], ["O", "2a", 0, 0, 0]], "relaxed_in": "r²SCAN", "starting_structure": "a calculated one from the Alexandria database"}, "ground_state": {"method": "r²SCAN", "program": "our DFT code", "energy_above_hull_meV_per_atom": 84, "magnetic_order": "none"}, "notes_on_the_results": {"notes": ["Within 1.5 eV of the Fermi level the density of states, per eV and atom and averaged over about 0.1 eV, is highest (1.10) at −0.80 eV. It stays above half of that from −1.73 to −0.18 eV, which reaches beyond those 1.5 eV. Within 1.5 eV of the Fermi level it is lowest (0.35) at +0.10 eV."]}, "run_times": {"this_property": ["Our DFT code, r²SCAN single point with density of states (11 atoms, 252 k-points, 1,694-point k-mesh for the density of states): 70 s on 16 vCPUs (AMD EPYC)."]}}